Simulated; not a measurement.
{"formula": "Ag9Au2Sn", "space_group": "P4/mmm", "property": "Mössbauer parameters", "of": {"nucleus": "197Au"}, "method": {"name": "r²SCAN", "program": "dft", "known_error": "Those of linear gold(I) were 11 to 38% too small, and those of square-planar gold(III) up to 1.9 mm/s off, most of all where the measured one is near zero."}, "notes": ["Spin–orbit coupling is left out, which can move the gradients at and beside Au and Sn. In our tests it moved some heavy elements' by next to nothing, and Bi's in Bi₂Se₃ by over half."], "values": {"sites": {"Au": {"isomer_shift_mm_per_s": null, "quadrupole_splitting_mm_per_s": 0.16, "Vzz_1e21_V_per_m2": 1.54, "asymmetry": 0, "Vzz_axis": "along c"}}}, "structure": {"cell": {"a": 4.17, "c": 12.297}, "sites": [["Ag", "1a", 0, 0, 0], ["Ag", "2e", 0, 0.5, 0.5], ["Ag", "2g", 0, 0, 0.3367], ["Ag", "4i", 0, 0.5, 0.1731], ["Au", "2h", 0.5, 0.5, 0.3376], ["Sn", "1c", 0.5, 0.5, 0]], "relaxed_in": "r²SCAN", "starting_structure": "a calculated one from the Alexandria database"}, "ground_state": {"method": "r²SCAN", "program": "dft", "energy_above_hull_meV_per_atom": 24, "magnetic_order": "none"}, "notes_on_the_results": {"notes": ["The parameters are for atoms at rest. Velocities are for the γ ray of 77.3 keV. The splitting has the sign of eQVzz, for the ground level's tabulated quadrupole moment Q of +547 mb (Stone, IAEA, INDC(NDS)-0833, 2021).", "At Au the isomer shift comes out as +1.42 mm/s.", "At Au, a coarser mesh of k-points changes the quadrupole splitting by 0.02 mm/s.", "By Löwdin's projections in the DFT code, Au's d orbitals hold 9.81 electrons, and dxy + dx²−y² − (dxz + dyz)/2 − dz² is 0.00, with z along the axis of Vzz. These counts move charge from anions to cations, so they compare only between sites with like neighbours, and to about 0.03 electron. A positive imbalance makes Vzz more positive, but uneven p orbitals, which aren't counted, often outweigh it.", "The isomer shift is against a source in Pt, from the density at the nucleus by a straight line that is fitted to the measured shifts of 12 sites. It misses those by nearly a fifth of their range, so the shift isn't given as a value."]}, "run_times": {"this_property": ["r²SCAN single point with electric field gradients (12 atoms, 864 k-points): 56 s on 4 vCPUs (Intel Xeon).", "r²SCAN single point with electric field gradients on a coarser k-mesh as a check (12 atoms, 392 k-points): 57 s on 4 vCPUs (Intel Xeon).", "r²SCAN single point (12 atoms, 392 k-points): 34 s on 4 vCPUs (AMD EPYC).", "Together these used 9.8 vCPU-minutes."]}}